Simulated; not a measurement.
{"formula": "Ca2ZrTiO6", "space_group": "P2_1/c", "property": "Seebeck coefficient against doping and temperature", "of": {"carriers": "electrons"}, "method": {"name": "Boltzmann equation at a constant relaxation time, on HSE06's bands with spin–orbit coupling, as our own script fitted them to its levels and r²SCAN's", "program": "The DFT code and BoltzTraP2 26.3.1", "known_error": "In our only tests with gaps over 1 eV in r²SCAN, on three oxides and TiCoSb, whose gaps reach 2.2 eV, it fell short of all 14 measured coefficients, typically by a third."}, "notes": ["BoltzTraP2 interpolated the bands from 209 k-points that symmetry leaves distinct, and misses further points near the edges by about 5 meV.", "Each mass is that of one parabolic band with as many electrons and the same conductivity or Seebeck coefficient.", "The values without an axis are for grains of all orientations side by side. In so low a symmetry the axes are the conductivity's principal ones, which are found anew at each doping and temperature.", "While one sign of carrier conducts, the coefficient depends on how the relaxation time changes with energy, and not on its length. The second set of values has scattering in proportion to the density of states, which in doped crystals missed measurements by more, nearly always falling short, and sometimes had the wrong sign.", "Doping only moves the Fermi level in the static crystal's bands, which is crude at 10²¹ per cm³. Phonon drag and polarons are left out, and whether the crystal can be so doped or so heated isn't calculated.", "The remaining notes are on the crystal's structure and ground state.", "In a wide-gap oxide of Ti, V, Nb, Ta, Mo or W, the gap in r²SCAN is typically 0 to 15% below the measured edge of absorption, by our tests."], "caution": "Some of these results are doubtful; see the notes after them.", "values": {"net_doping_per_cm3": [1e+18, 1e+19, 1e+20, 1e+21], "seebeck_coefficient_microvolt_per_K": {"300 K": [-536, -345, -200, -105], "600 K": [-715, -518, -329, -161], "900 K": [-779, -581, -385, -197]}, "seebeck_coefficient_with_scattering_by_density_of_states_microvolt_per_K": {"300 K": [-419, -227, -72, -58], "600 K": [-565, -369, -189, -98], "900 K": [-663, -466, -276, -134]}, "seebeck_coefficient_by_axis_microvolt_per_K": {"best conducting": {"300 K": [-546, -354, -203, -99], "600 K": [-712, -514, -324, -167], "900 K": [-785, -587, -390, -202]}, "second": {"300 K": [-530, -340, -198, -111], "600 K": [-719, -522, -334, -155], "900 K": [-773, -575, -379, -191]}, "third": {"300 K": [-532, -341, -197, -106], "600 K": [-713, -516, -328, -162], "900 K": [-779, -581, -385, -197]}}, "conductivity_over_relaxation_time_1e18_per_ohm_m_s": {"300 K": [0.026, 0.26, 2.5, 24], "600 K": [0.024, 0.24, 2.4, 23], "900 K": [0.023, 0.23, 2.2, 22]}, "conductivity_over_relaxation_time_by_axis_1e18_per_ohm_m_s": {"best conducting": {"300 K": [0.028, 0.28, 2.7, 26], "600 K": [0.026, 0.26, 2.5, 24], "900 K": [0.024, 0.24, 2.4, 23]}, "second": {"300 K": [0.027, 0.27, 2.4, 24], "600 K": [0.025, 0.25, 2.4, 24], "900 K": [0.024, 0.24, 2.4, 22]}, "third": {"300 K": [0.024, 0.24, 2.2, 21], "600 K": [0.021, 0.21, 2.1, 20], "900 K": [0.02, 0.2, 2.0, 19]}}, "fermi_level_above_the_conduction_band_bottom_eV": {"300 K": [-0.08, -0.02, 0.06, 0.17], "600 K": [-0.25, -0.13, -0.01, 0.15], "900 K": [-0.46, -0.28, -0.1, 0.11]}, "conductivity_mass_in_electron_masses": {"300 K": [1.1, 1.1, 1.1, 1.2], "600 K": [1.2, 1.2, 1.2, 1.2], "900 K": [1.3, 1.3, 1.3, 1.3]}, "seebeck_mass_in_electron_masses": {"300 K": [1.4, 1.5, 2.1, 3.8], "600 K": [2.8, 2.8, 3.0, 3.4], "900 K": [3.0, 3.0, 3.1, 3.1]}, "highest_power_factor_over_relaxation_time_1e10_W_per_m_K2_s": {"300 K": 26, "600 K": 60, "900 K": 85}, "doping_at_that_power_factor_per_cm3": {"300 K": 1e+21, "600 K": 1e+21, "900 K": 1e+21}, "seebeck_coefficient_at_that_power_factor_microvolt_per_K": {"300 K": -107, "600 K": -161, "900 K": -197}, "gap_of_these_bands_eV": 4.56}, "structure": {"cell": {"a": 5.47, "b": 5.62, "c": 9.523, "beta": 124.81}, "sites": [["Ca", "4e", 0.2623, 0.0491, 0.7501], ["Zr", "2a", 0, 0, 0], ["Ti", "2d", 0.5, 0, 0.5], ["O", "4e", 0.1645, 0.0303, 0.2582], ["O", "4e", 0.2601, 0.6975, 0.0487], ["O", "4e", 0.3556, 0.2119, 0.0503]], "relaxed_in": "r²SCAN", "starting_structure": "a calculated one from the Alexandria database"}, "ground_state": {"method": "r²SCAN", "program": "dft", "energy_above_hull_meV_per_atom": 13, "magnetic_order": "none"}, "notes_on_the_results": {"notes": ["The bands are r²SCAN's, corrected by a fit to HSE06's own levels at 38 k-points. Near the edges the fit misses a point that is left out of it by about 5 meV, on average.", "The bands have a gap of 4.56 eV, against a gap of 3.43 eV in r²SCAN with spin–orbit coupling.", "Within 0.3 eV of their bottom, the conduction bands have minima at Γ (one valley), at Γ (one valley, 0.08 eV higher), at the zone-boundary point k = (0.5, 0.5, −0.5) (one valley, 0.15 eV higher) and at Γ (one valley, 0.16 eV higher). Here k is in the reciprocal axes of the conventional cell. Valleys with a barrier of under 15 meV between them count as one.", "The highest power factor is sought among the dopings of 10¹⁷ to 10²¹ per cm³ that give the coefficient the carriers' own sign, and leave the Fermi level within 0.5 eV of the gap. At 600 and 900 K it is still rising at one of those limits."]}, "run_times": {"this_property": ["r²SCAN+SOC single point with band energies, 5 runs (20 atoms, 36 k-points): from 14 s (bands at 12 k-points) to 73 s (bands at 95 k-points) on 16 vCPUs, summing to 3.2 min.", "Gaussian-process model of a hybrid's correction to the bands, 3 runs: 2 s each on 4 vCPUs, summing to 6 s.", "HSE06+SOC single point with band energies, 3 runs (20 atoms, 18 k-points, light settings): from 86 s to 1.9 min (both of those: bands at 9 k-points) on 16 vCPUs, summing to 5.2 min.", "BoltzTraP2, band interpolation and Boltzmann transport (20 atoms, 21 bands, 209 irreducible k-points): 7 s on 4 vCPUs (Intel Xeon).", "BoltzTraP2, band interpolation and search for valleys (20 atoms, 21 bands, 209 irreducible k-points): 3 s on 4 vCPUs (Intel Xeon).", "Together these used 2.3 vCPU-hours."]}}